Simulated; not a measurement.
{"formula": "Na2CaPbO4", "space_group": "P2/m", "property": "refractive index and optical absorption", "method": {"name": "r²SCAN by independent particles, moved to HSE06's gap, without excitons, local fields, phonons or spin–orbit coupling", "program": "dft", "known_error": "In our tests on 54 crystals with direct gaps over 1.2 eV, it missed the refractive index measured below the gap by 3% on average, while Abbe numbers were about a quarter too high, and absorption near the edge was often only half the measured."}, "notes": ["If p, d or f levels of Pb form a band edge, spin–orbit coupling mixes them, which can brighten a weak or forbidden transition, though not one that parity forbids, and can shrink the spread between polarisations.", "The onsets share the error of HSE06's gap. In our tests on 150 semiconductors to which it gave 1 to 4 eV, HSE06 missed the measured gap by 0.3 eV on average, and was up to about 1 eV too narrow in ionic ones.", "The remaining notes are on the crystal's structure and ground state.", "The gap in r²SCAN is typically 20 to 30% too narrow, by our tests."], "structure": {"cell": {"a": 5.785, "b": 3.371, "c": 5.824, "beta": 109.18}, "sites": [["Na", "1a", 0, 0, 0], ["Na", "1e", 0.5, 0.5, 0], ["Ca", "1f", 0, 0.5, 0.5], ["Pb", "1g", 0.5, 0, 0.5], ["O", "2m", 0.2627, 0, 0.7151], ["O", "2n", 0.2694, 0.5, 0.2732]], "relaxed_in": "r²SCAN", "starting_structure": "a calculated one from the Alexandria database"}, "values": {"refractive_index_at_long_wavelengths": 1.95, "electronic_permittivity": 3.81, "refractive_index_at_589_nm": 2.04, "refractive_index_at_589_nm_by_polarisation": {"at 40° from c": 1.96, "along b": 2.04, "at 21° from a": 2.12}, "birefringence_at_long_wavelengths": 0.134, "birefringence_at_589_nm": 0.153, "abbe_number": null, "onset_of_direct_absorption_at_1_per_μm_eV": 2.73, "onset_above_band_gap_eV": 0.27, "onset_of_direct_absorption_at_10_per_μm_eV": 3.68, "direct_absorption_at_589_nm_per_μm": 0, "efficiency_of_an_ideal_solar_cell_0.5_μm_thick_by_direct_absorption_percent": 7.6}, "ground_state": {"method": "r²SCAN", "program": "dft", "energy_above_hull_meV_per_atom": 23, "magnetic_order": "none"}, "notes_on_the_results": {"notes": ["Every transition is moved up by 0.99 eV, which makes the least direct gap 2.64 eV, as in HSE06. The band gap in HSE06 is 2.46 eV, and without phonons nothing is absorbed between the two.", "The transition across r²SCAN's least direct gap, at Γ, is weak: its Kane energy 2|p|²/m is 0.59 eV, as a mean over polarisations. The first transition at that point whose mean Kane energy is 1 eV or more lies 0.36 eV higher.", "Some polarisation reaches 1 per μm at 2.66 eV, and at 2.99 eV all of them do, a spread of 0.33 eV. The first polarisation lies along b and the last at 25° from c, 90° apart.", "Up to 10 eV, the mean ε₂, smoothed by 0.1 eV, has peaks of 2.5 at 5.0 eV, 4.2 at 6.9 eV, 3.3 at 7.5 eV and 3.6 at 8.9 eV.", "The mean index rises by 0.1011 from 656 to 486 nm, for an Abbe number of 10.3, which doesn't count, since the crystal absorbs at or near those wavelengths.", "Sunlight (AM1.5G) offers 6.7 mA/cm² above the band gap of 2.46 eV, of which a film 500 nm thick on a mirror, with no reflection at its front, absorbs 3.9 by direct transitions. With only the radiative loss of a perfect absorber with that gap, a film's efficiency would be 7.6%."]}, "run_times": {"this_property": ["HSE06 single point with band energies (8 atoms, 80 k-points, bands at 4 k-points): 19 s on 16 vCPUs (Intel Xeon).", "r²SCAN single point with independent-particle optics (8 atoms, 144 k-points, 72-point k-mesh for the optics, 62 bands, k·p interpolation between the k-points): 45 s on 4 vCPUs (Intel Xeon).", "r²SCAN single point with independent-particle optics (8 atoms, 144 k-points, 1 k-point for the optics, 17 empty bands): 19 s on 4 vCPUs (Intel Xeon).", "Together these used 9.3 vCPU-minutes."]}}